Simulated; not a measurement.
{"formula": "ScNiPt6", "space_group": "P4/mmm", "property": "altermagnetism and spin splitting", "method": {"name": "r²SCAN", "program": "dft", "known_error": "Its classing of a given order agreed with a second analysis for all 137 antiferromagnets in our tests, so it is as sure as the calculated order and structure."}, "notes": ["In the calculated order, spins are opposed in half of the Ni–Ni pairs at 3.91 Å and in all at 5.53 Å. The real crystal's pattern can be another.", "The values leave out spin–orbit coupling.", "The remaining notes are on the crystal's structure and ground state.", "r²SCAN can give a metal moments that are too large, or that the real one lacks, and can choose the wrong order."], "structure": {"cell": {"a": 3.913, "c": 7.879}, "sites": [["Sc", "1a", 0, 0, 0], ["Ni", "1b", 0, 0, 0.5], ["Pt", "1c", 0.5, 0.5, 0], ["Pt", "1d", 0.5, 0.5, 0.5], ["Pt", "4i", 0, 0.5, 0.2562]], "relaxed_in": "r²SCAN", "starting_structure": "a calculated one from the Alexandria database"}, "values": {"is_altermagnet": false, "largest_spin_moment_within_a_sphere_μB": 1.22}, "ground_state": {"method": "r²SCAN", "program": "dft", "energy_above_hull_meV_per_atom": 21, "magnetic_order": "antiferromagnetic"}, "notes_on_the_results": {"notes": ["It isn't an altermagnet, since a translation takes one spin's atoms to the other's, which makes the two spins' bands the same at every k-point. None of the orders that were searched is one."]}}